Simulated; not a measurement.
{"formula": "LaPtSnSi", "space_group": "P2_1/m", "property": "electric field gradients and quadrupole couplings", "method": {"name": "r²SCAN", "program": "dft", "known_error": "These runs use's own PAW data, which differ from the ground state's."}, "notes": ["The gradients are for atoms at rest. Vzz is the tensor's principal value of largest size. A coupling is the size of eQVzz/h, for the isotope's tabulated quadrupole moment Q (Stone, IAEA, INDC(NDS)-0833, 2021).", "Spin–orbit coupling is left out, which can move the gradients at and beside Pt and Sn. In our tests it moved some heavy elements' by next to nothing, and Bi's in Bi₂Se₃ by over half.", "We haven't compared a gradient at Pt with measurement, so the known error doesn't cover it."], "caution": "Some of these results are doubtful; see the notes after them.", "values": {"sites": {"La": {"Vzz_1e21_V_per_m2": 4.13, "asymmetry": 0.71, "isotope": "139La", "quadrupole_coupling_size_MHz": 20.6, "highest_NQR_line_MHz": 4.17}, "Pt": {"Vzz_1e21_V_per_m2": 6.47, "asymmetry": 0.2, "Vzz_axis": "along c (towards a neighbouring Sn)"}, "Sn": {"Vzz_1e21_V_per_m2": -9.39, "asymmetry": 0.53}, "Si": {"Vzz_1e21_V_per_m2": -2.95, "asymmetry": 0.06}}}, "structure": {"cell": {"a": 4.425, "b": 4.469, "c": 9.352, "beta": 102.54}, "sites": [["La", "2e", 0.1355, 0.25, 0.2411], ["Pt", "2e", 0.3068, 0.25, 0.6154], ["Sn", "2e", 0.41, 0.25, 0.9097], ["Si", "2e", 0.7537, 0.25, 0.4986]], "relaxed_in": "r²SCAN", "starting_structure": "a guess, made by putting other elements into another crystal's structure, and relaxing or resizing it with learned potentials"}, "ground_state": {"method": "r²SCAN", "program": "dft", "energy_above_hull_meV_per_atom": 0, "magnetic_order": "none"}, "notes_on_the_results": {"notes": ["By Löwdin's projections in the DFT code, Pt's d orbitals hold 8.93 electrons, and dxy + dx²−y² − (dxz + dyz)/2 − dz² is −0.10, with z along the axis of Vzz. These counts move charge from anions to cations, so they compare only between sites with like neighbours, and to about 0.03 electron. A positive imbalance makes Vzz more positive, but uneven p orbitals, which aren't counted, often outweigh it.", "The gradient at Pt is what is left of large parts that cancel.", "At La, Sn and Si, a coarser mesh of k-points may change the gradient by up to a quarter, or by 0.04 × 10²¹ V/m² where it is small."]}, "run_times": {"this_property": ["r²SCAN single point with electric field gradients (8 atoms, 2,310 k-points): 36 s on 16 vCPUs (Intel Xeon).", "r²SCAN single point with electric field gradients on a coarser k-mesh as a check (8 atoms, 1,050 k-points): 1.7 min on 4 vCPUs (Intel Xeon).", "r²SCAN single point (8 atoms, 504 k-points): 10 s on 16 vCPUs (AMD EPYC).", "Together these used 19 vCPU-minutes."]}}